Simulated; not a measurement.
{"material": "amorphous Ti₀.₇Si₀.₃O₂ on GaN", "family": "amorphous insulators on GaN and silicon carbide", "design": {"channel": "GaN", "host": "Ti", "guest": "Si", "share": 0.3, "nitrogen": 0}, "what": "one periodic stack of amorphous Ti₀.₇Si₀.₃O₂ and GaN(0001), with two interfaces", "formula": "Ga120Ti26H18N120O83Si11", "method": "Quenched from the melt with the learned potential PET-MAD, and partly relaxed in r²SCAN with the channel's inner planes held. The barriers use this stack's line-up, HSE06 edges for the channel, and dielectric-dependent PBE0 edges for the vibrating glass. The channel is two mirrored halves, whose backs are capped with hydrogen and face each other across a gap.", "check_against_measurements": {"summary": "Barriers for holes were compared with 18 photoemission values from three groups, mostly of simple oxides on GaN. A change of insulator within one group's values was 0.63 eV off, against 1.03 eV for predicting no change, but among the metal oxides alone it was hardly better than predicting no change. Barriers for electrons failed the same check (1.6 eV off, no better than no change), and oxynitrides, the interface's own dipole and the other properties are unchecked.", "properties": {"barrier for holes": {"bar": "missed, with an error in a change of 0.63 eV, where 0.5 was allowed and predicting no change gives 1.03", "least_change_taken_as_resolved": "0.65 eV"}}, "failed": {"barrier for electrons": "an error in a change of 1.63 eV, against a bar of 0.50 and 1.60 for predicting no change"}}, "known_limit": "Against 12 measured cases on GaN and SiC, ten of this method's conduction edges were within about 0.8 eV, as often high as low. MgO's was about 3 eV too low, and that of an oxide of Al and Ti 1.5 eV too high. So a change in the barrier for electrons between insulators was no better than predicting none.", "caveats": ["By our own rule, a cell is partly crystallised if its cations' strongest Bragg peak is over half a perfect crystal's. Glassy ones have 0.15 to 0.4 of it, and some lie between.", "The hybrid's gaps of these glasses can miss those of real films by about 2 eV either way. Silica's is 9.9 eV against a measured 8.9 (Afanas'ev and Stesmans, 2000), and MgO's barriers on GaN are 2.3 eV for holes and 0.1 for electrons, against a measured 1.2 and 2.8 (Supardan and colleagues, 2019)."], "against_photoemission": "This very pair wasn't compared. In the check's TiO₂ on GaN, the insulator's conduction edge over the channel's valence edge is 0.53 eV above one group's measured value, and the barrier for holes is 0.34 eV above one group's measured value. This design may miss by another amount.", "quench_ps": 13.8, "partly_crystallised": false, "strongest_bragg_peak_of_the_cations": 0.47, "barriers_ev": {"electrons": 1.727, "holes": 1.025}, "r2scan_gap_at_one_k_point_ev": 2.004, "largest_force_left_ev_angstrom": 0.046, "structure_from_learned_potential": {"lattice_angstrom": [[9.567, 5.524, 0.0], [-9.567, 5.524, 0.0], [0.0, 0.0, 46.455]], "sites_fractional": [["Ga", 0.9954, 0.4942, 0.6025], ["Ga", 0.1658, 0.8302, 0.6024], ["Ga", 0.0006, 0.9973, 0.604], ["Ga", 0.1668, 0.3354, 0.6052], ["Ga", 0.3388, 0.6719, 0.6033], ["Ga", 0.3361, 0.166, 0.6038], ["Ga", 0.4994, 0.4979, 0.6048], ["Ga", 0.671, 0.8372, 0.6048], ["Ga", 0.5047, 0.0025, 0.6039], ["Ga", 0.6671, 0.3353, 0.6028], ["Ga", 0.8366, 0.6665, 0.6032], ["Ga", 0.8387, 0.1689, 0.6051], ["N", 0.1657, 0.6614, 0.5901], ["N", 0.3351, 0.998, 0.5903], ["N", 0.1677, 0.1676, 0.5918], ["N", 0.3343, 0.5015, 0.5909], ["N", 0.5056, 0.8364, 0.5894], ["N", 0.4997, 0.3341, 0.5893], ["N", 0.6673, 0.6667, 0.5919], ["N", 0.8361, 0.0011, 0.5901], ["N", 0.6722, 0.1703, 0.5907], ["N", 0.8329, 0.5008, 0.5887], ["N", 0.0008, 0.833, 0.5891], ["N", 0.0032, 0.332, 0.5894], ["Ga", 0.1665, 0.6655, 0.548], ["Ga", 0.334, 0.9999, 0.5482], ["Ga", 0.1666, 0.167, 0.5488], ["Ga", 0.3332, 0.4999, 0.5486], ["Ga", 0.5012, 0.834, 0.548], ["Ga", 0.5, 0.3338, 0.5479], ["Ga", 0.6665, 0.6667, 0.5488], ["Ga", 0.8335, 0.0002, 0.5484], ["Ga", 0.668, 0.1673, 0.5485], ["Ga", 0.8332, 0.5001, 0.5474], ["Ga", 0.9999, 0.8334, 0.5476], ["Ga", 0.0004, 0.3326, 0.548], ["N", 0.0, 0.5, 0.5343], ["N", 0.1667, 0.8333, 0.5343], ["N", 0.0, 0.0, 0.5343], ["N", 0.1667, 0.3333, 0.5343], ["N", 0.3333, 0.6667, 0.5343], ["N", 0.3333, 0.1667, 0.5343], ["N", 0.5, 0.5, 0.5343], ["N", 0.6667, 0.8333, 0.5343], ["N", 0.5, 0.0, 0.5343], ["N", 0.6667, 0.3333, 0.5343], ["N", 0.8333, 0.6667, 0.5343], ["N", 0.8333, 0.1667, 0.5343], ["Ga", 0.0, 0.5, 0.4922], ["Ga", 0.1667, 0.8333, 0.4922], ["Ga", 0.0, 0.0, 0.4922], ["Ga", 0.1667, 0.3333, 0.4922], ["Ga", 0.3333, 0.6667, 0.4922], ["Ga", 0.3333, 0.1667, 0.4922], ["Ga", 0.5, 0.5, 0.4922], ["Ga", 0.6667, 0.8333, 0.4922], ["Ga", 0.5, 0.0, 0.4922], ["Ga", 0.6667, 0.3333, 0.4922], ["Ga", 0.8333, 0.6667, 0.4922], ["Ga", 0.8333, 0.1667, 0.4922], ["N", 0.1667, 0.6667, 0.4784], ["N", 0.3333, 1.0, 0.4784], ["N", 0.1667, 0.1667, 0.4784], ["N", 0.3333, 0.5, 0.4784], ["N", 0.5, 0.8333, 0.4784], ["N", 0.5, 0.3333, 0.4784], ["N", 0.6667, 0.6667, 0.4784], ["N", 0.8333, 1.0, 0.4784], ["N", 0.6667, 0.1667, 0.4784], ["N", 0.8333, 0.5, 0.4784], ["N", 0.0, 0.8333, 0.4784], ["N", 1.0, 0.3333, 0.4784], ["Ga", 0.1667, 0.6667, 0.4363], ["Ga", 0.3333, 1.0, 0.4363], ["Ga", 0.1667, 0.1667, 0.4363], ["Ga", 0.3333, 0.5, 0.4363], ["Ga", 0.5, 0.8333, 0.4363], ["Ga", 0.5, 0.3333, 0.4363], ["Ga", 0.6667, 0.6667, 0.4363], ["Ga", 0.8333, 1.0, 0.4363], ["Ga", 0.6667, 0.1667, 0.4363], ["Ga", 0.8333, 0.5, 0.4363], ["Ga", 0.0, 0.8333, 0.4363], ["Ga", 1.0, 0.3333, 0.4363], ["N", 0.0, 0.5, 0.4225], ["N", 0.1667, 0.8333, 0.4225], ["N", 0.0, 0.0, 0.4225], ["N", 0.1667, 0.3333, 0.4225], ["N", 0.3333, 0.6667, 0.4225], ["N", 0.3333, 0.1667, 0.4225], ["N", 0.5, 0.5, 0.4225], ["N", 0.6667, 0.8333, 0.4225], ["N", 0.5, 0.0, 0.4225], ["N", 0.6667, 0.3333, 0.4225], ["N", 0.8333, 0.6667, 0.4225], ["N", 0.8333, 0.1667, 0.4225], ["Ga", 0.0, 0.5, 0.3803], ["Ga", 0.1667, 0.8333, 0.3803], ["Ga", 0.0, 0.0, 0.3803], ["Ga", 0.1667, 0.3333, 0.3803], ["Ga", 0.3333, 0.6667, 0.3803], ["Ga", 0.3333, 0.1667, 0.3803], ["Ga", 0.5, 0.5, 0.3803], ["Ga", 0.6667, 0.8333, 0.3803], ["Ga", 0.5, 0.0, 0.3803], ["Ga", 0.6667, 0.3333, 0.3803], ["Ga", 0.8333, 0.6667, 0.3803], ["Ga", 0.8333, 0.1667, 0.3803], ["N", 0.1667, 0.6667, 0.3666], ["N", 0.3333, 1.0, 0.3666], ["N", 0.1667, 0.1667, 0.3666], ["N", 0.3333, 0.5, 0.3666], ["N", 0.5, 0.8333, 0.3666], ["N", 0.5, 0.3333, 0.3666], ["N", 0.6667, 0.6667, 0.3666], ["N", 0.8333, 1.0, 0.3666], ["N", 0.6667, 0.1667, 0.3666], ["N", 0.8333, 0.5, 0.3666], ["N", 0.0, 0.8333, 0.3666], ["N", 1.0, 0.3333, 0.3666], ["H", 0.3333, 1.0, 0.3446], ["H", 0.1667, 0.1667, 0.3446], ["H", 0.3333, 0.5, 0.3446], ["H", 0.5, 0.8333, 0.3446], ["H", 0.6667, 0.6667, 0.3446], ["H", 0.6667, 0.1667, 0.3446], ["H", 0.8333, 0.5, 0.3446], ["H", 0.0, 0.8333, 0.3446], ["H", 1.0, 0.3333, 0.3446], ["Ga", 0.9989, 0.5044, 0.0028], ["Ga", 0.1667, 0.8354, 0.0009], ["Ga", 0.0058, 0.0024, 0.9997], ["Ga", 0.1609, 0.3411, 0.9996], ["Ga", 0.3326, 0.6733, 0.0041], ["Ga", 0.3284, 0.1683, 0.0057], ["Ga", 0.4894, 0.5022, 0.9974], ["Ga", 0.659, 0.8288, 0.9976], ["Ga", 0.5056, 0.0047, 0.0002], ["Ga", 0.6648, 0.3366, 0.0001], ["Ga", 0.8341, 0.6766, 0.9976], ["Ga", 0.8318, 0.1727, 0.0014], ["N", 0.1657, 0.6718, 0.0162], ["N", 0.3354, 0.0037, 0.0132], ["N", 0.1652, 0.1752, 0.0141], ["N", 0.3279, 0.5021, 0.0147], ["N", 0.5038, 0.8395, 0.0148], ["N", 0.4961, 0.338, 0.0125], ["N", 0.6624, 0.664, 0.0122], ["N", 0.8326, 0.0, 0.0103], ["N", 0.6673, 0.1723, 0.0154], ["N", 0.8294, 0.507, 0.0126], ["N", 0.9992, 0.8338, 0.0147], ["N", 0.9952, 0.3357, 0.0156], ["Ga", 0.1665, 0.6673, 0.0572], ["Ga", 0.3339, 0.9991, 0.0563], ["Ga", 0.1652, 0.168, 0.0565], ["Ga", 0.3328, 0.4995, 0.0561], ["Ga", 0.5017, 0.8346, 0.0563], ["Ga", 0.5012, 0.3359, 0.0558], ["Ga", 0.6664, 0.6661, 0.0548], ["Ga", 0.8327, 0.9993, 0.0548], ["Ga", 0.6671, 0.1676, 0.0565], ["Ga", 0.8328, 0.5017, 0.0553], ["Ga", 0.9993, 0.8323, 0.0561], ["Ga", 0.9997, 0.3336, 0.0567], ["N", 0.0, 0.5, 0.0697], ["N", 0.1667, 0.8333, 0.0697], ["N", 0.0, 0.0, 0.0697], ["N", 0.1667, 0.3333, 0.0697], ["N", 0.3333, 0.6667, 0.0697], ["N", 0.3333, 0.1667, 0.0697], ["N", 0.5, 0.5, 0.0697], ["N", 0.6667, 0.8333, 0.0697], ["N", 0.5, 0.0, 0.0697], ["N", 0.6667, 0.3333, 0.0697], ["N", 0.8333, 0.6667, 0.0697], ["N", 0.8333, 0.1667, 0.0697], ["Ga", 0.0, 0.5, 0.1118], ["Ga", 0.1667, 0.8333, 0.1118], ["Ga", 0.0, 0.0, 0.1118], ["Ga", 0.1667, 0.3333, 0.1118], ["Ga", 0.3333, 0.6667, 0.1118], ["Ga", 0.3333, 0.1667, 0.1118], ["Ga", 0.5, 0.5, 0.1118], ["Ga", 0.6667, 0.8333, 0.1118], ["Ga", 0.5, 0.0, 0.1118], ["Ga", 0.6667, 0.3333, 0.1118], ["Ga", 0.8333, 0.6667, 0.1118], ["Ga", 0.8333, 0.1667, 0.1118], ["N", 0.1667, 0.6667, 0.1256], ["N", 0.3333, 1.0, 0.1256], ["N", 0.1667, 0.1667, 0.1256], ["N", 0.3333, 0.5, 0.1256], ["N", 0.5, 0.8333, 0.1256], ["N", 0.5, 0.3333, 0.1256], ["N", 0.6667, 0.6667, 0.1256], ["N", 0.8333, 1.0, 0.1256], ["N", 0.6667, 0.1667, 0.1256], ["N", 0.8333, 0.5, 0.1256], ["N", 0.0, 0.8333, 0.1256], ["N", 1.0, 0.3333, 0.1256], ["Ga", 0.1667, 0.6667, 0.1677], ["Ga", 0.3333, 1.0, 0.1677], ["Ga", 0.1667, 0.1667, 0.1677], ["Ga", 0.3333, 0.5, 0.1677], ["Ga", 0.5, 0.8333, 0.1677], ["Ga", 0.5, 0.3333, 0.1677], ["Ga", 0.6667, 0.6667, 0.1677], ["Ga", 0.8333, 1.0, 0.1677], ["Ga", 0.6667, 0.1667, 0.1677], ["Ga", 0.8333, 0.5, 0.1677], ["Ga", 0.0, 0.8333, 0.1677], ["Ga", 1.0, 0.3333, 0.1677], ["N", 0.0, 0.5, 0.1815], ["N", 0.1667, 0.8333, 0.1815], ["N", 0.0, 0.0, 0.1815], ["N", 0.1667, 0.3333, 0.1815], ["N", 0.3333, 0.6667, 0.1815], ["N", 0.3333, 0.1667, 0.1815], ["N", 0.5, 0.5, 0.1815], ["N", 0.6667, 0.8333, 0.1815], ["N", 0.5, 0.0, 0.1815], ["N", 0.6667, 0.3333, 0.1815], ["N", 0.8333, 0.6667, 0.1815], ["N", 0.8333, 0.1667, 0.1815], ["Ga", 0.0, 0.5, 0.2236], ["Ga", 0.1667, 0.8333, 0.2236], ["Ga", 0.0, 0.0, 0.2236], ["Ga", 0.1667, 0.3333, 0.2236], ["Ga", 0.3333, 0.6667, 0.2236], ["Ga", 0.3333, 0.1667, 0.2236], ["Ga", 0.5, 0.5, 0.2236], ["Ga", 0.6667, 0.8333, 0.2236], ["Ga", 0.5, 0.0, 0.2236], ["Ga", 0.6667, 0.3333, 0.2236], ["Ga", 0.8333, 0.6667, 0.2236], ["Ga", 0.8333, 0.1667, 0.2236], ["N", 0.1667, 0.6667, 0.2374], ["N", 0.3333, 1.0, 0.2374], ["N", 0.1667, 0.1667, 0.2374], ["N", 0.3333, 0.5, 0.2374], ["N", 0.5, 0.8333, 0.2374], ["N", 0.5, 0.3333, 0.2374], ["N", 0.6667, 0.6667, 0.2374], ["N", 0.8333, 1.0, 0.2374], ["N", 0.6667, 0.1667, 0.2374], ["N", 0.8333, 0.5, 0.2374], ["N", 0.0, 0.8333, 0.2374], ["N", 1.0, 0.3333, 0.2374], ["H", 0.3333, 1.0, 0.2594], ["H", 0.1667, 0.1667, 0.2594], ["H", 0.3333, 0.5, 0.2594], ["H", 0.5, 0.8333, 0.2594], ["H", 0.6667, 0.6667, 0.2594], ["H", 0.6667, 0.1667, 0.2594], ["H", 0.8333, 0.5, 0.2594], ["H", 0.0, 0.8333, 0.2594], ["H", 1.0, 0.3333, 0.2594], ["O", 0.1333, 0.0704, 0.7338], ["O", 0.9375, 0.675, 0.7483], ["O", 0.9566, 0.9337, 0.8473], ["O", 0.1392, 0.8254, 0.6917], ["O", 0.6903, 0.1381, 0.7323], ["O", 0.7798, 0.6673, 0.8641], ["O", 0.8257, 0.2511, 0.8067], ["O", 0.8605, 0.7459, 0.9578], ["O", 0.6154, 0.7689, 0.9594], ["Ti", 0.7017, 0.7362, 0.9284], ["Si", 0.6985, 0.5248, 0.8826], ["O", 0.9806, 0.9544, 0.6432], ["O", 0.8296, 0.5195, 0.7945], ["O", 0.0514, 0.6802, 0.9154], ["O", 0.3366, 0.7041, 0.9651], ["Si", 0.0483, 0.1047, 0.8486], ["O", 0.4809, 0.3873, 0.7839], ["Ti", 0.1599, 0.653, 0.9429], ["Ti", 0.5265, 0.8774, 0.6652], ["O", 0.655, 0.3623, 0.642], ["O", 0.3645, 0.7201, 0.6421], ["O", 0.6814, 0.9523, 0.6947], ["Si", 0.8045, 0.7932, 0.8424], ["Ti", 0.4983, 0.541, 0.765], ["Si", 0.699, 0.9951, 0.7295], ["O", 0.6475, 0.3071, 0.9614], ["O", 0.4535, 0.1997, 0.8258], ["O", 0.0935, 0.251, 0.7652], ["O", 0.598, 0.2229, 0.7852], ["Ti", 0.0428, 0.8574, 0.9416], ["O", 0.6428, 0.6047, 0.7385], ["Si", 0.4575, 0.2349, 0.791], ["O", 0.0837, 0.5636, 0.8608], ["O", 0.3211, 0.1187, 0.7751], ["Ti", 0.5182, 0.7816, 0.871], ["O", 0.1121, 0.5514, 0.6739], ["O", 0.3623, 0.3218, 0.69], ["O", 0.5274, 0.6915, 0.9069], ["Ti", 0.4833, 0.2851, 0.6684], ["O", 0.1159, 0.345, 0.9621], ["O", 0.1304, 0.3659, 0.7095], ["O", 0.6724, 0.8171, 0.8495], ["Ti", 0.988, 0.8045, 0.6681], ["O", 0.6687, 0.4348, 0.692], ["O", 0.6859, 0.5752, 0.9151], ["Ti", 0.8048, 0.3724, 0.7767], ["O", 0.6627, 0.1736, 0.9145], ["O", 0.8006, 0.893, 0.9082], ["O", 0.0557, 0.9623, 0.9101], ["Ti", 0.5031, 0.8197, 0.7862], ["O", 0.1637, 0.3591, 0.6462], ["Si", 0.9561, 0.0318, 0.9063], ["O", 0.5898, 0.9721, 0.8108], ["O", 0.09, 0.0005, 0.9659], ["Ti", 0.0264, 0.3101, 0.7948], ["O", 0.0223, 0.5304, 0.9643], ["Ti", 0.6785, 0.2643, 0.71], ["Ti", 0.9941, 0.3207, 0.6696], ["Ti", 0.2266, 0.7291, 0.667], ["O", 0.8299, 0.2188, 0.9607], ["O", 0.3277, 0.7503, 0.795], ["O", 0.7262, 0.3957, 0.7409], ["O", 0.0826, 0.7104, 0.8141], ["Ti", 0.9531, 0.723, 0.7929], ["O", 0.5219, 0.9344, 0.8866], ["Ti", 0.1986, 0.6407, 0.8259], ["O", 0.5566, 0.0315, 0.9624], ["O", 0.8014, 0.4604, 0.884], ["O", 0.5128, 0.1696, 0.6921], ["O", 0.8558, 0.0382, 0.7399], ["Ti", 0.1034, 0.7298, 0.7266], ["O", 0.964, 0.1497, 0.6895], ["Ti", 0.3307, 0.4394, 0.67], ["O", 0.3376, 0.5119, 0.7486], ["O", 0.8863, 0.862, 0.6898], ["O", 0.4699, 0.477, 0.6445], ["O", 0.5751, 0.8798, 0.7495], ["O", 0.2484, 0.5812, 0.9197], ["O", 0.8157, 0.7426, 0.8105], ["O", 0.9771, 0.3705, 0.9148], ["Si", 0.1786, 0.0002, 0.7597], ["O", 0.1766, 0.8233, 0.9608], ["Si", 0.5687, 0.0978, 0.8862], ["O", 0.84, 0.3338, 0.6874], ["Si", 0.2491, 0.5227, 0.7216], ["O", 0.0259, 0.1832, 0.8222], ["O", 0.924, 0.4236, 0.6389], ["Ti", 0.8518, 0.9821, 0.6684], ["O", 0.6836, 0.8611, 0.6448], ["Ti", 0.4054, 0.6205, 0.9395], ["O", 0.3651, 0.7028, 0.8506], ["O", 0.6586, 0.1691, 0.8575], ["Si", 0.9835, 0.2789, 0.9408], ["Ti", 0.8211, 0.4796, 0.6632], ["O", 0.5359, 0.0102, 0.6428], ["O", 0.2142, 0.884, 0.7464], ["Ti", 0.77, 0.566, 0.7243], ["Ti", 0.9832, 0.5153, 0.8917], ["O", 0.4284, 0.4929, 0.9598], ["O", 0.0551, 0.9137, 0.7823], ["O", 0.1855, 0.6231, 0.7298], ["O", 0.1406, 0.8011, 0.6412], ["O", 0.9648, 0.1282, 0.933], ["O", 0.362, 0.1725, 0.6424], ["O", 0.217, 0.1682, 0.8555], ["O", 0.8819, 0.1629, 0.6437], ["O", 0.8576, 0.651, 0.6431], ["O", 0.4327, 0.1207, 0.8852], ["O", 0.3853, 0.8388, 0.6891], ["Ti", 0.0398, 0.1663, 0.7309], ["Ti", 0.6471, 0.1479, 0.8187], ["O", 0.5408, 0.4101, 0.8711], ["O", 0.9081, 0.6275, 0.6939], ["O", 0.5366, 0.674, 0.7908], ["O", 0.1528, 0.473, 0.8111], ["Ti", 0.4024, 0.2316, 0.8611], ["Si", 0.6655, 0.1815, 0.9488], ["O", 0.9878, 0.1309, 0.8788], ["O", 0.969, 0.3976, 0.7661], ["O", 0.3634, 0.5802, 0.6948]]}, "structure_after_r2scan": {"lattice_angstrom": [[9.567, 5.524, 0.0], [-9.567, 5.524, 0.0], [0.0, 0.0, 46.455]], "sites_fractional": [["Ga", 0.9955, 0.4917, 0.6026], ["Ga", 0.1663, 0.8289, 0.6024], ["Ga", 0.0008, 0.9956, 0.6041], ["Ga", 0.1675, 0.3341, 0.6052], ["Ga", 0.3391, 0.6708, 0.6031], ["Ga", 0.3369, 0.1643, 0.6035], ["Ga", 0.4997, 0.4963, 0.6048], ["Ga", 0.6711, 0.8355, 0.6046], ["Ga", 0.5057, 0.0013, 0.6039], ["Ga", 0.6674, 0.3338, 0.6028], ["Ga", 0.8373, 0.6646, 0.6034], ["Ga", 0.8394, 0.1673, 0.6055], ["N", 0.1659, 0.6599, 0.5902], ["N", 0.3358, 0.9963, 0.5902], ["N", 0.1682, 0.1661, 0.5918], ["N", 0.3348, 0.5003, 0.591], ["N", 0.506, 0.8352, 0.5893], ["N", 0.5004, 0.333, 0.5892], ["N", 0.6682, 0.6651, 0.5919], ["N", 0.8367, 0.9997, 0.5901], ["N", 0.673, 0.1691, 0.5908], ["N", 0.8335, 0.4993, 0.5887], ["N", 0.0011, 0.8312, 0.5892], ["N", 0.0037, 0.33, 0.5894], ["Ga", 0.1664, 0.6653, 0.5481], ["Ga", 0.3341, 0.9997, 0.5482], ["Ga", 0.1666, 0.1669, 0.5489], ["Ga", 0.3332, 0.4997, 0.5486], ["Ga", 0.5012, 0.834, 0.5479], ["Ga", 0.5002, 0.3337, 0.5479], ["Ga", 0.6667, 0.6665, 0.5489], ["Ga", 0.8336, 0.0002, 0.5485], ["Ga", 0.6682, 0.1671, 0.5486], ["Ga", 0.8333, 0.5001, 0.5475], ["Ga", 0.9998, 0.8332, 0.5478], ["Ga", 0.0004, 0.3323, 0.5481], ["N", 0.0, 0.5, 0.5343], ["N", 0.1667, 0.8333, 0.5343], ["N", 0.0, 0.0, 0.5343], ["N", 0.1667, 0.3333, 0.5343], ["N", 0.3333, 0.6667, 0.5343], ["N", 0.3333, 0.1667, 0.5343], ["N", 0.5, 0.5, 0.5343], ["N", 0.6667, 0.8333, 0.5343], ["N", 0.5, 0.0, 0.5343], ["N", 0.6667, 0.3333, 0.5343], ["N", 0.8333, 0.6667, 0.5343], ["N", 0.8333, 0.1667, 0.5343], ["Ga", 0.0, 0.5, 0.4922], ["Ga", 0.1667, 0.8333, 0.4922], ["Ga", 0.0, 0.0, 0.4922], ["Ga", 0.1667, 0.3333, 0.4922], ["Ga", 0.3333, 0.6667, 0.4922], ["Ga", 0.3333, 0.1667, 0.4922], ["Ga", 0.5, 0.5, 0.4922], ["Ga", 0.6667, 0.8333, 0.4922], ["Ga", 0.5, 0.0, 0.4922], ["Ga", 0.6667, 0.3333, 0.4922], ["Ga", 0.8333, 0.6667, 0.4922], ["Ga", 0.8333, 0.1667, 0.4922], ["N", 0.1667, 0.6667, 0.4784], ["N", 0.3333, 1.0, 0.4784], ["N", 0.1667, 0.1667, 0.4784], ["N", 0.3333, 0.5, 0.4784], ["N", 0.5, 0.8333, 0.4784], ["N", 0.5, 0.3333, 0.4784], ["N", 0.6667, 0.6667, 0.4784], ["N", 0.8333, 1.0, 0.4784], ["N", 0.6667, 0.1667, 0.4784], ["N", 0.8333, 0.5, 0.4784], ["N", 0.0, 0.8333, 0.4784], ["N", 1.0, 0.3333, 0.4784], ["Ga", 0.1667, 0.6667, 0.4363], ["Ga", 0.3333, 1.0, 0.4363], ["Ga", 0.1667, 0.1667, 0.4363], ["Ga", 0.3333, 0.5, 0.4363], ["Ga", 0.5, 0.8333, 0.4363], ["Ga", 0.5, 0.3333, 0.4363], ["Ga", 0.6667, 0.6667, 0.4363], ["Ga", 0.8333, 1.0, 0.4363], ["Ga", 0.6667, 0.1667, 0.4363], ["Ga", 0.8333, 0.5, 0.4363], ["Ga", 0.0, 0.8333, 0.4363], ["Ga", 1.0, 0.3333, 0.4363], ["N", 0.0, 0.5, 0.4225], ["N", 0.1667, 0.8333, 0.4225], ["N", 0.0, 0.0, 0.4225], ["N", 0.1667, 0.3333, 0.4225], ["N", 0.3333, 0.6667, 0.4225], ["N", 0.3333, 0.1667, 0.4225], ["N", 0.5, 0.5, 0.4225], ["N", 0.6667, 0.8333, 0.4225], ["N", 0.5, 0.0, 0.4225], ["N", 0.6667, 0.3333, 0.4225], ["N", 0.8333, 0.6667, 0.4225], ["N", 0.8333, 0.1667, 0.4225], ["Ga", 0.0, 0.5, 0.3803], ["Ga", 0.1667, 0.8333, 0.3803], ["Ga", 0.0, 0.0, 0.3803], ["Ga", 0.1667, 0.3333, 0.3803], ["Ga", 0.3333, 0.6667, 0.3803], ["Ga", 0.3333, 0.1667, 0.3803], ["Ga", 0.5, 0.5, 0.3803], ["Ga", 0.6667, 0.8333, 0.3803], ["Ga", 0.5, 0.0, 0.3803], ["Ga", 0.6667, 0.3333, 0.3803], ["Ga", 0.8333, 0.6667, 0.3803], ["Ga", 0.8333, 0.1667, 0.3803], ["N", 0.1667, 0.6667, 0.3666], ["N", 0.3333, 1.0, 0.3666], ["N", 0.1667, 0.1667, 0.3666], ["N", 0.3333, 0.5, 0.3666], ["N", 0.5, 0.8333, 0.3666], ["N", 0.5, 0.3333, 0.3666], ["N", 0.6667, 0.6667, 0.3666], ["N", 0.8333, 1.0, 0.3666], ["N", 0.6667, 0.1667, 0.3666], ["N", 0.8333, 0.5, 0.3666], ["N", 0.0, 0.8333, 0.3666], ["N", 1.0, 0.3333, 0.3666], ["H", 0.3333, 1.0, 0.3446], ["H", 0.1667, 0.1667, 0.3446], ["H", 0.3333, 0.5, 0.3446], ["H", 0.5, 0.8333, 0.3446], ["H", 0.6667, 0.6667, 0.3446], ["H", 0.6667, 0.1667, 0.3446], ["H", 0.8333, 0.5, 0.3446], ["H", 0.0, 0.8333, 0.3446], ["H", 1.0, 0.3333, 0.3446], ["Ga", 0.9987, 0.5026, 0.0024], ["Ga", 0.1654, 0.8331, 0.0007], ["Ga", 0.0054, 0.0014, 0.9999], ["Ga", 0.1589, 0.3374, 0.9993], ["Ga", 0.3318, 0.6724, 0.0033], ["Ga", 0.328, 0.167, 0.0048], ["Ga", 0.4887, 0.5007, 0.9975], ["Ga", 0.6588, 0.8272, 0.9968], ["Ga", 0.5048, 0.0027, 1.0], ["Ga", 0.6644, 0.3346, 0.9994], ["Ga", 0.8331, 0.6746, 0.9975], ["Ga", 0.8314, 0.1712, 0.0012], ["N", 0.1652, 0.6703, 0.016], ["N", 0.3343, 0.002, 0.0129], ["N", 0.1654, 0.1734, 0.0144], ["N", 0.3262, 0.5006, 0.0142], ["N", 0.5037, 0.8376, 0.0145], ["N", 0.4962, 0.3365, 0.0124], ["N", 0.6619, 0.6631, 0.0122], ["N", 0.832, 0.9986, 0.0103], ["N", 0.6669, 0.1707, 0.0153], ["N", 0.8293, 0.5051, 0.0123], ["N", 0.9985, 0.8321, 0.0147], ["N", 0.9947, 0.3341, 0.0155], ["Ga", 0.1665, 0.6671, 0.0569], ["Ga", 0.3337, 0.999, 0.0561], ["Ga", 0.1654, 0.168, 0.0564], ["Ga", 0.3323, 0.4994, 0.0558], ["Ga", 0.5017, 0.8343, 0.056], ["Ga", 0.501, 0.3355, 0.0556], ["Ga", 0.6663, 0.6661, 0.0547], ["Ga", 0.8324, 0.999, 0.0546], ["Ga", 0.667, 0.1674, 0.0563], ["Ga", 0.8326, 0.5015, 0.0551], ["Ga", 0.9992, 0.832, 0.056], ["Ga", 0.9996, 0.3334, 0.0566], ["N", 0.0, 0.5, 0.0697], ["N", 0.1667, 0.8333, 0.0697], ["N", 0.0, 0.0, 0.0697], ["N", 0.1667, 0.3333, 0.0697], ["N", 0.3333, 0.6667, 0.0697], ["N", 0.3333, 0.1667, 0.0697], ["N", 0.5, 0.5, 0.0697], ["N", 0.6667, 0.8333, 0.0697], ["N", 0.5, 0.0, 0.0697], ["N", 0.6667, 0.3333, 0.0697], ["N", 0.8333, 0.6667, 0.0697], ["N", 0.8333, 0.1667, 0.0697], ["Ga", 0.0, 0.5, 0.1118], ["Ga", 0.1667, 0.8333, 0.1118], ["Ga", 0.0, 0.0, 0.1118], ["Ga", 0.1667, 0.3333, 0.1118], ["Ga", 0.3333, 0.6667, 0.1118], ["Ga", 0.3333, 0.1667, 0.1118], ["Ga", 0.5, 0.5, 0.1118], ["Ga", 0.6667, 0.8333, 0.1118], ["Ga", 0.5, 0.0, 0.1118], ["Ga", 0.6667, 0.3333, 0.1118], ["Ga", 0.8333, 0.6667, 0.1118], ["Ga", 0.8333, 0.1667, 0.1118], ["N", 0.1667, 0.6667, 0.1256], ["N", 0.3333, 1.0, 0.1256], ["N", 0.1667, 0.1667, 0.1256], ["N", 0.3333, 0.5, 0.1256], ["N", 0.5, 0.8333, 0.1256], ["N", 0.5, 0.3333, 0.1256], ["N", 0.6667, 0.6667, 0.1256], ["N", 0.8333, 1.0, 0.1256], ["N", 0.6667, 0.1667, 0.1256], ["N", 0.8333, 0.5, 0.1256], ["N", 0.0, 0.8333, 0.1256], ["N", 1.0, 0.3333, 0.1256], ["Ga", 0.1667, 0.6667, 0.1677], ["Ga", 0.3333, 1.0, 0.1677], ["Ga", 0.1667, 0.1667, 0.1677], ["Ga", 0.3333, 0.5, 0.1677], ["Ga", 0.5, 0.8333, 0.1677], ["Ga", 0.5, 0.3333, 0.1677], ["Ga", 0.6667, 0.6667, 0.1677], ["Ga", 0.8333, 1.0, 0.1677], ["Ga", 0.6667, 0.1667, 0.1677], ["Ga", 0.8333, 0.5, 0.1677], ["Ga", 0.0, 0.8333, 0.1677], ["Ga", 1.0, 0.3333, 0.1677], ["N", 0.0, 0.5, 0.1815], ["N", 0.1667, 0.8333, 0.1815], ["N", 0.0, 0.0, 0.1815], ["N", 0.1667, 0.3333, 0.1815], ["N", 0.3333, 0.6667, 0.1815], ["N", 0.3333, 0.1667, 0.1815], ["N", 0.5, 0.5, 0.1815], ["N", 0.6667, 0.8333, 0.1815], ["N", 0.5, 0.0, 0.1815], ["N", 0.6667, 0.3333, 0.1815], ["N", 0.8333, 0.6667, 0.1815], ["N", 0.8333, 0.1667, 0.1815], ["Ga", 0.0, 0.5, 0.2236], ["Ga", 0.1667, 0.8333, 0.2236], ["Ga", 0.0, 0.0, 0.2236], ["Ga", 0.1667, 0.3333, 0.2236], ["Ga", 0.3333, 0.6667, 0.2236], ["Ga", 0.3333, 0.1667, 0.2236], ["Ga", 0.5, 0.5, 0.2236], ["Ga", 0.6667, 0.8333, 0.2236], ["Ga", 0.5, 0.0, 0.2236], ["Ga", 0.6667, 0.3333, 0.2236], ["Ga", 0.8333, 0.6667, 0.2236], ["Ga", 0.8333, 0.1667, 0.2236], ["N", 0.1667, 0.6667, 0.2374], ["N", 0.3333, 1.0, 0.2374], ["N", 0.1667, 0.1667, 0.2374], ["N", 0.3333, 0.5, 0.2374], ["N", 0.5, 0.8333, 0.2374], ["N", 0.5, 0.3333, 0.2374], ["N", 0.6667, 0.6667, 0.2374], ["N", 0.8333, 1.0, 0.2374], ["N", 0.6667, 0.1667, 0.2374], ["N", 0.8333, 0.5, 0.2374], ["N", 0.0, 0.8333, 0.2374], ["N", 1.0, 0.3333, 0.2374], ["H", 0.3333, 1.0, 0.2594], ["H", 0.1667, 0.1667, 0.2594], ["H", 0.3333, 0.5, 0.2594], ["H", 0.5, 0.8333, 0.2594], ["H", 0.6667, 0.6667, 0.2594], ["H", 0.6667, 0.1667, 0.2594], ["H", 0.8333, 0.5, 0.2594], ["H", 0.0, 0.8333, 0.2594], ["H", 1.0, 0.3333, 0.2594], ["O", 0.1279, 0.0561, 0.7339], ["O", 0.9314, 0.6606, 0.7486], ["O", 0.9542, 0.9167, 0.8466], ["O", 0.1376, 0.8194, 0.6917], ["O", 0.6902, 0.1288, 0.732], ["O", 0.774, 0.6506, 0.8632], ["O", 0.8195, 0.2349, 0.8061], ["O", 0.8594, 0.7369, 0.9577], ["O", 0.6196, 0.7677, 0.9587], ["Ti", 0.7004, 0.722, 0.9276], ["Si", 0.6945, 0.5091, 0.8819], ["O", 0.9803, 0.9509, 0.6432], ["O", 0.8235, 0.5027, 0.7947], ["O", 0.05, 0.6638, 0.9142], ["O", 0.3382, 0.7044, 0.9645], ["Si", 0.047, 0.0879, 0.8472], ["O", 0.475, 0.3705, 0.7842], ["Ti", 0.158, 0.6433, 0.942], ["Ti", 0.5258, 0.8726, 0.665], ["O", 0.6571, 0.3597, 0.642], ["O", 0.3649, 0.7168, 0.6419], ["O", 0.6799, 0.9426, 0.6946], ["Si", 0.8008, 0.7775, 0.8417], ["Ti", 0.4922, 0.526, 0.7655], ["Si", 0.6959, 0.9843, 0.7294], ["O", 0.648, 0.3027, 0.9608], ["O", 0.4569, 0.183, 0.8252], ["O", 0.0908, 0.2407, 0.7644], ["O", 0.5925, 0.2055, 0.7836], ["Ti", 0.0414, 0.8546, 0.9422], ["O", 0.6353, 0.5905, 0.739], ["Si", 0.4535, 0.2184, 0.7905], ["O", 0.0819, 0.5468, 0.8603], ["O", 0.3155, 0.1013, 0.7752], ["Ti", 0.5175, 0.7697, 0.8702], ["O", 0.1125, 0.5481, 0.6736], ["O", 0.363, 0.3162, 0.6898], ["O", 0.5282, 0.6822, 0.9066], ["Ti", 0.4848, 0.2815, 0.6681], ["O", 0.1085, 0.3189, 0.9618], ["O", 0.1307, 0.3587, 0.7084], ["O", 0.6708, 0.8045, 0.8487], ["Ti", 0.9885, 0.7998, 0.6683], ["O", 0.6688, 0.4303, 0.6918], ["O", 0.6827, 0.5599, 0.9146], ["Ti", 0.7987, 0.3572, 0.7763], ["O", 0.6608, 0.1647, 0.9141], ["O", 0.8091, 0.8714, 0.9063], ["O", 0.0674, 0.9616, 0.9103], ["Ti", 0.4989, 0.8058, 0.7859], ["O", 0.1644, 0.3547, 0.6461], ["Si", 0.9583, 0.0192, 0.9052], ["O", 0.5816, 0.957, 0.8112], ["O", 0.088, 0.998, 0.9661], ["Ti", 0.0199, 0.2943, 0.794], ["O", 0.0264, 0.5169, 0.9641], ["Ti", 0.6783, 0.2559, 0.7098], ["Ti", 0.9953, 0.3149, 0.67], ["Ti", 0.227, 0.7261, 0.6669], ["O", 0.8264, 0.2098, 0.9603], ["O", 0.3219, 0.7339, 0.7939], ["O", 0.7223, 0.3857, 0.7407], ["O", 0.0784, 0.6945, 0.8138], ["Ti", 0.9477, 0.7068, 0.7925], ["O", 0.525, 0.9237, 0.8863], ["Ti", 0.1955, 0.6267, 0.8248], ["O", 0.5522, 0.0267, 0.9622], ["O", 0.7976, 0.4451, 0.8831], ["O", 0.5154, 0.1641, 0.6913], ["O", 0.8521, 0.0248, 0.7399], ["Ti", 0.0951, 0.7145, 0.7259], ["O", 0.962, 0.1414, 0.6897], ["Ti", 0.3312, 0.4345, 0.67], ["O", 0.3341, 0.5, 0.7484], ["O", 0.8835, 0.8534, 0.6895], ["O", 0.47, 0.4732, 0.6444], ["O", 0.5716, 0.8687, 0.7493], ["O", 0.2494, 0.5709, 0.9201], ["O", 0.8092, 0.7265, 0.8097], ["O", 0.9777, 0.3577, 0.9145], ["Si", 0.1724, 0.9844, 0.7597], ["O", 0.1688, 0.8127, 0.9607], ["Si", 0.5687, 0.0863, 0.8858], ["O", 0.8409, 0.3282, 0.6875], ["Si", 0.2477, 0.5141, 0.7213], ["O", 0.0214, 0.1653, 0.8211], ["O", 0.924, 0.4183, 0.6387], ["Ti", 0.8501, 0.9754, 0.668], ["O", 0.6828, 0.8561, 0.6445], ["Ti", 0.4089, 0.6193, 0.9396], ["O", 0.365, 0.6891, 0.8499], ["O", 0.6588, 0.1579, 0.8572], ["Si", 0.9776, 0.2622, 0.9402], ["Ti", 0.8233, 0.4748, 0.6632], ["O", 0.5378, 0.0066, 0.6427], ["O", 0.2064, 0.8685, 0.7458], ["Ti", 0.7648, 0.5558, 0.7243], ["Ti", 0.9796, 0.4991, 0.8908], ["O", 0.4315, 0.4913, 0.9597], ["O", 0.0499, 0.898, 0.7824], ["O", 0.181, 0.6111, 0.7298], ["O", 0.1421, 0.7996, 0.6411], ["O", 0.9475, 0.1081, 0.9314], ["O", 0.3657, 0.1696, 0.6419], ["O", 0.2163, 0.1505, 0.8532], ["O", 0.8821, 0.1575, 0.6439], ["O", 0.8593, 0.6465, 0.6433], ["O", 0.43, 0.1049, 0.8845], ["O", 0.3854, 0.8345, 0.6891], ["Ti", 0.035, 0.1526, 0.7305], ["Ti", 0.6409, 0.1339, 0.8184], ["O", 0.537, 0.3949, 0.8703], ["O", 0.9095, 0.6198, 0.6945], ["O", 0.5328, 0.6611, 0.791], ["O", 0.1473, 0.458, 0.8105], ["Ti", 0.4005, 0.2153, 0.8603], ["Si", 0.6634, 0.1752, 0.9484], ["O", 0.9913, 0.1178, 0.8777], ["O", 0.9622, 0.3811, 0.7654], ["O", 0.3637, 0.5754, 0.6949]]}, "definitions": "The barrier for holes is the channel's valence edge less the insulator's, and that for electrons is the insulator's conduction edge less the channel's. By our own rule, the glass's valence edge passes over one filled level for every 20 anions, which in oxides usually puts it 0.2 to 0.7 eV under the highest, and with nitrogen can put it further. Its conduction edge passes over up to as many empty levels that are spread over fewer than ten atoms.", "run_times": ["r²SCAN and HSE06 on the channel's crystal (4 atoms): 11 s on 16 vCPUs (Intel Xeon).", "melt, quench and vibrations of the glass with PET-MAD, 6 runs (108 atoms): 1,566 to 6,342 s each on 4 vCPUs (AMD EPYC, Intel Xeon).", "r²SCAN relaxation of the glass in the DFT code, 6 runs (108 atoms): 240 to 844 s each on 16 vCPUs (AMD EPYC, Intel Xeon).", "levels of the glass in the DFT code, once with HSE06 and twice with dielectric-dependent PBE0, 6 runs (108 atoms): 323 to 597 s each on 16 vCPUs (AMD EPYC, Intel Xeon).", "melt and quench of the insulator on the channel with PET-MAD, 10 runs (288 atoms): 928 to 2,780 s each on 16 vCPUs (AMD EPYC, Intel Xeon).", "r²SCAN relaxation of the stack in the DFT code, 10 runs (378 atoms): 370 to 605 s each on 16 vCPUs (AMD EPYC, Intel Xeon)."]}